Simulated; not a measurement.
{"formula": "Ca3Al2As4", "space_group": "C2/c", "property": "point defect", "of": {"defect": "Al on Ca's site", "site": ["Ca", "4e", 0, 0.0988, 0.25]}, "method": {"name": "HSE06 supercell at one k-point, with the atoms held where r²SCAN left them after a search in PBEsol, and corrected for its size", "program": "VASP 6.6.1, with our DFT code for the band gap and the permittivities, and pydefect 0.10.1 for the correction", "known_error": "This sort of defect wasn't checked systematically, but donors' levels deeper than 0.1 eV were 0.3 eV from measured ones on average, and anion vacancies' 0.5 eV."}, "notes": ["The remaining notes are on the crystal's structure and ground state.", "The gap in r²SCAN is typically 20 to 30% too narrow, by our tests."], "caution": "Some of these results are doubtful; see the notes after them.", "structure": {"cell": {"a": 12.982, "b": 10.108, "c": 6.636, "beta": 90.79}, "sites": [["Ca", "4e", 0, 0.0988, 0.25], ["Ca", "8f", 0.1214, 0.372, 0.9758], ["Al", "8f", 0.2038, 0.1241, 0.5891], ["As", "8f", 0.1115, 0.3294, 0.4763], ["As", "8f", 0.1544, 0.088, 0.9381]], "relaxed_in": "r²SCAN", "starting_structure": "a calculated one from the Materials Project"}, "values": {"host_band_gap_eV": 1.73, "stable_charges": [1, 0, -1], "transition_levels": [{"charges": "+1/0", "above_valence_band_eV": 0.95, "below_conduction_band_eV": 0.78}, {"charges": "0/-1", "above_valence_band_eV": 1.15, "below_conduction_band_eV": 0.58}]}, "ground_state": {"method": "r²SCAN", "program": "our DFT code", "energy_above_hull_meV_per_atom": 0, "magnetic_order": "none"}, "notes_on_the_results": {"notes": ["Charges from +1 to −1 were calculated, in a supercell of 54 atoms whose images lie 10.1 Å apart. There, at one mean-value k-point, away from Γ, VASP relaxed ten defect structures with PBEsol, and then, with r²SCAN, the best at each charge that the defect held. A relaxation stops, often at its first step in the second functional, once it is predicted to gain under 4 meV more in the first or 8 meV in the second, and that gain is counted. One that runs out of steps may have up to 50 meV left. The size correction (after Kumagai and Oba) uses a static permittivity of 14 to 24 by axis. Of two sites it is on the one that is lowest at a charge of +1, by 0.31 eV in PBEsol. Its other charges were started only there, and on another site its levels may differ.", "VASP then ran HSE06 on three of the defect's structures and on the perfect cell, with the atoms held. Those are the states that were stable in r²SCAN or might become so, and the hybrid hasn't tested any other charge. The valence-band top is the perfect cell's highest level, moved by r²SCAN's step from its k-point to the true top, and the gap of 1.7 eV is HSE06's by our DFT code.", "As the Fermi level rises through the gap, the defect's charge goes from +1 to 0, then −1. (+1/0) lies 0.95 eV above the valence-band top and 0.78 eV below the conduction-band bottom. (0/−1) lies 1.15 eV above the valence-band top and 0.58 eV below the conduction-band bottom.", "Counting from the valence-band top, the study from r²SCAN's energies, in the same gap, has (+1/0) at 0.89 eV; (0/−1) at 1.20 eV.", "At a charge of +1, it has 6 As at 2.69 to 3.03 Å and 2 Al at 3.42 Å, where Ca had 6 As at 2.90 to 3.12 Å and 2 Al at 3.46 Å. At a charge of 0, with one unpaired electron and 43% of the atoms' spin on one Al, it has 4 As at 2.64 to 2.83 Å and 2 Al at 3.45 Å, where Ca had 6 As at 2.90 to 3.12 Å and 2 Al at 3.46 Å (of which 2 As are now 3.38 to 3.42 Å away), and lies 0.3 Å off the site. At a charge of −1, it has 5 As at 2.77 to 3.37 Å, 2 Ca at 3.29 to 3.37 Å and 2 Al at 3.45 Å, where Ca had 6 As at 2.90 to 3.12 Å and 2 Al at 3.46 Å (of which 1 As is now 3.40 Å away).", "Places off the site weren't searched at a charge of +1, and so small an ion may lie lower at one. Only the nearest neighbours are listed, so longer bonds may be left out.", "The charge 0 is stable by only 0.10 eV, which is within this method's error, so it may not be stable at all.", "Another form of this crystal is 4 meV per atom lower, so this one may be unstable to a distortion that this supercell can't hold."]}, "run_times": {"this_property": ["Our DFT code, r²SCAN single point (18 atoms, 24 k-points): 9 s on 4 vCPUs (AMD EPYC).", "Our DFT code, HSE06 single point with band energies (18 atoms, 36 k-points, bands at 1 k-point): 2.3 min on 32 vCPUs (AMD EPYC).", "Our DFT code, r²SCAN single point with band energies (18 atoms, 50 k-points, bands at 4 k-points): 15 s on 4 vCPUs (AMD EPYC).", "Our DFT code, r²SCAN DFPT Γ-point phonons, permittivity and Born charges with their ground state (18 atoms, 54 k-points, further k-points of its own for the field's response): 3.0 min on 16 vCPUs (AMD EPYC).", "pydefect, finite-size charge corrections, 11 runs: 2 to 3 s each on 4 vCPUs, summing to 23 s.", "Its runs, timed or not, include those on the perfect crystal, and the semilocal search for the defect's structures."]}}